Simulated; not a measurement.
{"formula": "CuInO2", "space_group": "R-3m", "property": "the optical frequencies, with the atoms that move in each", "method": {"name": "lattice dynamics at Γ, starting from the crystal as relaxed in AM05", "program": "VASP 6.6.1", "run_in": "AM05", "as_run": ["VASP calculated the vibrations at Γ from displacements in AM05, for the relaxed crystal."], "in_general": "The harmonic frequencies at the zone centre of the primitive cell are calculated in the ground state's own method and magnetic order, for a metal or an insulator. They leave out the longitudinal shift, anharmonicity and the rest of the zone, so they can't show that a crystal is stable. Against 15 or more crystals' measurements, r²SCAN's and HSE06's highest frequency was typically 2 or 3% off, more if soft. Our DFT code gives the force constants, or VASP the forces on displaced atoms, from which our own scripts take them. The scripts impose the crystal's symmetry and the acoustic sum rule, and find the modes."}, "notes": ["VASP calculated the vibrations at Γ from displacements in AM05, for the relaxed crystal."], "structure": {"cell": {"a": 3.314, "c": 17.286}, "sites": [["Cu", "3a", 0, 0, 0], ["In", "3b", 0, 0, 0.5], ["O", "6c", 0, 0, 0.1056]], "relaxed_in": "AM05", "starting_structure": "a measured one from the Crystallography Open Database"}, "values": {"lowest_optical_vibration_at_Γ_in_cm⁻¹": 124, "highest_vibration_at_Γ_without_the_longitudinal_shift_in_cm⁻¹": 652}, "notes_on_the_results": {"notes": ["Optical vibrations at Γ in cm⁻¹, each with the element that has the largest share of its kinetic energy: 124 (×2, 68% Cu), 264 (47% Cu), 334 (×2, 100% O), 365 (×2, 84% O), 612 (76% O), 652 (100% O). In a polar crystal these are the transverse frequencies.", "Each element's frequency in cm⁻¹, if one of its atoms moved in every primitive cell, all in step, with the other atoms held, as a root mean square over sites and directions: Cu 219, In 167 and O 440. That leaves out the forces between an atom and its own copies, the nearest 3.3 Å away, so an atom that moved alone could be far faster. The root mean square of all the frequencies at Γ, with the three acoustic ones as zero, is 340 cm⁻¹."]}, "run_times": {"this_calculation": ["VASP, AM05 forces in one displaced cell for Γ phonons, 4 runs (4 atoms, 864 k-points): 33 to 58 s each on 16 vCPUs, summing to 3.1 min."]}}